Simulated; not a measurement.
{"formula": "BaAuSnTe3", "space_group": "P2_1/m", "property": "plasma frequency and Fermi velocity", "method": {"name": "r²SCAN+rVV10", "program": "The DFT code and BoltzTraP2 26.3.1", "known_error": "In our tests on 28 metals, its plasma frequencies missed the measured ones by 13% in the median and were mostly too high, most of all in the magnets Fe and FeSn, at 1.7 and 2.6 times the measured."}, "notes": ["BoltzTraP2 interpolated the bands from 1064 irreducible k-points. The sums over the Fermi surface are at 300 K, without spin–orbit coupling. The plasma frequency is Drude's, unscreened. All electrons are taken to have one mean free path λ, which isn't calculated. Correlations that make electrons heavier are left out."], "structure": {"cell": {"a": 9.411, "b": 4.441, "c": 9.918, "beta": 105.3}, "sites": [["Ba", "2e", 0.1807, 0.25, 0.234], ["Au", "2e", 0.0866, 0.25, 0.541], ["Sn", "2e", 0.6608, 0.25, 0.1309], ["Te", "2e", 0.1147, 0.25, 0.8699], ["Te", "2e", 0.5529, 0.25, 0.8175], ["Te", "2e", 0.7495, 0.25, 0.4591]], "relaxed_in": "r²SCAN+rVV10", "starting_structure": "a calculated one from the Alexandria database"}, "values": {"plasma_frequency_eV": 1.87, "rms_fermi_velocity_1e5_m_per_s": 3.64, "resistivity_times_mean_free_path_1e-16_ohm_m2": 56.2, "lowest_plasma_frequency_eV": 1.19, "highest_plasma_frequency_eV": 2.67, "resistivity_times_mean_free_path_along_best_axis_1e-16_ohm_m2": 31.2, "resistivity_times_mean_free_path_along_worst_axis_1e-16_ohm_m2": 110}, "ground_state": {"method": "r²SCAN+rVV10", "program": "dft", "energy_above_hull_meV_per_atom": 78, "magnetic_order": "none"}, "notes_on_the_results": {"notes": ["The plasma frequency is 2.67 eV along b, 1.38 at 9° from a and 1.19 at 9° from the normal to the ab plane, with a root mean square of 1.87. On their own k-mesh, these sums have 0.34 states per eV and atom at the Fermi level.", "The resistivity times λ is 31.2 × 10⁻¹⁶ Ω m² along b, 81.9 at 9° from a and 110 at 9° from the normal to the ab plane, with a harmonic mean of 56.2."]}, "run_times": {"this_property": ["r²SCAN+rVV10 single point with band energies, 7 runs (12 atoms, 120 k-points): from 18 s (bands at 56 k-points) to 64 s (bands at 1,064 k-points) on 16 vCPUs (AMD EPYC), summing to 4.8 min.", "BoltzTraP2, band interpolation and Boltzmann transport, 4 runs (12 atoms, 3 bands): from 2 s (56 irreducible k-points) to 6 s (1,064 irreducible k-points) on 4 vCPUs (AMD EPYC), summing to 13 s.", "Together these used 78 vCPU-minutes."]}}